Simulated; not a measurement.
{"series": "Binding of L, with a charge of −4, to give Fe(III) with 1 × L, at a net charge of −1", "what_changes": "the ligand L", "about": "These values are gathered from the members' own records, and the series may have further members that aren't given here. A pair of members is compared in the methods that have both. The methods disagree on it if two put it in opposite orders, each by more than any stated margin, and it's otherwise too close to tell if one is within that margin. Signs are counted likewise. A percentage is null where the mean size is within the margin. Agreement between methods doesn't show that they're right.", "quantities": [{"quantity": "log₁₀ K of binding, with 12 outer waters", "methods_and_checks": ["Single points in def2-TZVPD and SMD water, with any CCSD(T) in a local approximation (DLPNO) and near its basis limit, on B3LYP-D4's structures and vibrations of the lowest forms that a learned potential proposed, at 25 °C. Any CCSD(T) has ωB97M-V's outer waters. All methods share their arrangements, which scatter by about 6 kJ/mol a solute, so small differences between members may be chance. Against 553 binding constants that were measured, or follow from measured constants, ωB97M-V's values with 12 outer waters were 2.5 powers of ten off on average (50% of their mean size), with a mean error of +1.8. The other methods' average misses were: PBE0-D3(BJ) 3.3, r²SCAN-D4 2.9, CCSD(T) 2.5 (on 131). Between like-charged cases that differ only in the ion or the ligand, the 2741 changes were off by 67% of their measured mean size, and 92% of the 1754 of a power of ten or more had the right sign. Within one oxidation state, the 2708 changes were off by 67% of their measured mean size, and 92% of the 1736 of a power of ten or more had the right sign. The check of ωB97M-V, whose marks were 2 powers of ten, 50% and 85%, was missed."], "members": [{"member": "1-hydroxyethane-1,1-diphosphonate, as C₂H₄O₇P₂⁴⁻", "note": "[Fe(H₂O)₆]³⁺ + C₂H₄O₇P₂⁴⁻ ⇌ [Fe(C₂H₅O₇P₂)(OH)(H₂O)₃]⁻ + 2 H₂O.", "ωB97M-V": 21.7, "PBE0-D3(BJ)": 23.5, "r²SCAN-D4": 22.8}, {"member": "ethylenediaminetetraacetate, as C₁₀H₁₂N₂O₈⁴⁻", "note": "[Fe(H₂O)₆]³⁺ + C₁₀H₁₂N₂O₈⁴⁻ ⇌ [Fe(C₁₀H₁₂N₂O₈)(H₂O)]⁻ + 5 H₂O.", "ωB97M-V": 43.6, "PBE0-D3(BJ)": 45.4, "r²SCAN-D4": 46.9}, {"member": "pyrophosphate, as P₂O₇⁴⁻", "note": "[Fe(H₂O)₆]³⁺ + P₂O₇⁴⁻ ⇌ [Fe(HP₂O₇)(OH)(H₂O)₃]⁻ + 2 H₂O.", "ωB97M-V": 15.8, "PBE0-D3(BJ)": 16.3, "r²SCAN-D4": 15.6}], "agreement": {"margin": 0.5, "all methods": {"on_each_member's_sign": {"agree": 3, "disagree": 0}, "on_each_pair's_order": {"agree": 3, "disagree": 0}}, "PBE0-D3(BJ) against ωB97M-V": {"on_each_member's_sign": {"agree": 3, "disagree": 0}, "on_each_pair's_order": {"agree": 3, "disagree": 0}, "mean_difference": 1.37, "mean_absolute_difference_as_percent_of_the_mean_size": 5.1, "mean_absolute_difference_in_changes_between_members_as_percent_of_their_mean_size": 4.7}, "r²SCAN-D4 against ωB97M-V": {"on_each_member's_sign": {"agree": 3, "disagree": 0}, "on_each_pair's_order": {"agree": 3, "disagree": 0}, "mean_difference": 1.4, "mean_absolute_difference_as_percent_of_the_mean_size": 5.7, "mean_absolute_difference_in_changes_between_members_as_percent_of_their_mean_size": 12.6}}}, {"quantity": "log₁₀ K of binding, with no outer waters", "methods_and_checks": ["Single points in def2-TZVPD and SMD water, with any CCSD(T) in a local approximation (DLPNO) and near its basis limit, on B3LYP-D4's structures and vibrations of the lowest forms that a learned potential proposed, at 25 °C. Each species' form was chosen by ωB97M-V, allowing for outer waters, and so needn't be its lowest without them, or in another method. Against 553 binding constants that were measured, or follow from measured constants, ωB97M-V's values with no outer waters were 9.3 powers of ten off on average (185% of their mean size), with a mean error of +9.3. The other methods' average misses were: PBE0-D3(BJ) 10.0, r²SCAN-D4 10.1, LC-ωPBE-D3(BJ) 10.4, CCSD(T) 9.1 (on 188). Between like-charged cases that differ only in the ion or the ligand, the 2741 changes were off by 121% of their measured mean size, and 93% of the 1754 of a power of ten or more had the right sign. Within one oxidation state, the 2708 changes were off by 120% of their measured mean size, and 93% of the 1736 of a power of ten or more had the right sign. The check of ωB97M-V, whose marks were 2 powers of ten, 50% and 85%, was missed."], "members": [{"member": "1-hydroxyethane-1,1-diphosphonate, as C₂H₄O₇P₂⁴⁻", "note": "[Fe(H₂O)₆]³⁺ + C₂H₄O₇P₂⁴⁻ ⇌ [Fe(C₂H₅O₇P₂)(OH)(H₂O)₃]⁻ + 2 H₂O.", "ωB97M-V": 54.6, "PBE0-D3(BJ)": 57.2, "r²SCAN-D4": 57.5, "LC-ωPBE-D3(BJ)": 56.5}, {"member": "ethylenediaminetetraacetate, as C₁₀H₁₂N₂O₈⁴⁻", "note": "[Fe(H₂O)₆]³⁺ + C₁₀H₁₂N₂O₈⁴⁻ ⇌ [Fe(C₁₀H₁₂N₂O₈)(H₂O)]⁻ + 5 H₂O.", "ωB97M-V": 71.5, "PBE0-D3(BJ)": 72.6, "r²SCAN-D4": 73.9, "LC-ωPBE-D3(BJ)": 74.9}, {"member": "pyrophosphate, as P₂O₇⁴⁻", "note": "[Fe(H₂O)₆]³⁺ + P₂O₇⁴⁻ ⇌ [Fe(HP₂O₇)(OH)(H₂O)₃]⁻ + 2 H₂O.", "ωB97M-V": 50.2, "PBE0-D3(BJ)": 52.2, "r²SCAN-D4": 53.5, "LC-ωPBE-D3(BJ)": 51.4}], "agreement": {"margin": 0.5, "all methods": {"on_each_member's_sign": {"agree": 3, "disagree": 0}, "on_each_pair's_order": {"agree": 3, "disagree": 0}}, "PBE0-D3(BJ) against ωB97M-V": {"on_each_member's_sign": {"agree": 3, "disagree": 0}, "on_each_pair's_order": {"agree": 3, "disagree": 0}, "mean_difference": 1.9, "mean_absolute_difference_as_percent_of_the_mean_size": 3.2, "mean_absolute_difference_in_changes_between_members_as_percent_of_their_mean_size": 7.0}, "r²SCAN-D4 against ωB97M-V": {"on_each_member's_sign": {"agree": 3, "disagree": 0}, "on_each_pair's_order": {"agree": 3, "disagree": 0}, "mean_difference": 2.87, "mean_absolute_difference_as_percent_of_the_mean_size": 4.9, "mean_absolute_difference_in_changes_between_members_as_percent_of_their_mean_size": 4.2}, "LC-ωPBE-D3(BJ) against ωB97M-V": {"on_each_member's_sign": {"agree": 3, "disagree": 0}, "on_each_pair's_order": {"agree": 3, "disagree": 0}, "mean_difference": 2.17, "mean_absolute_difference_as_percent_of_the_mean_size": 3.7, "mean_absolute_difference_in_changes_between_members_as_percent_of_their_mean_size": 10.3}}}, {"quantity": "the product's shortest bond from the centre to that ligand, in Å", "methods_and_checks": ["B3LYP-D4 in C-PCM water, with no outer waters. Each species' form was chosen by ωB97M-V, allowing for outer waters, and so needn't be its lowest without them, or in another method."], "members": [{"member": "1-hydroxyethane-1,1-diphosphonate, as C₂H₄O₇P₂⁴⁻", "note": "In [Fe(C₂H₅O₇P₂)(OH)(H₂O)₃]⁻.", "B3LYP-D4": 1.951}, {"member": "ethylenediaminetetraacetate, as C₁₀H₁₂N₂O₈⁴⁻", "note": "In [Fe(C₁₀H₁₂N₂O₈)(H₂O)]⁻.", "B3LYP-D4": 1.985}, {"member": "pyrophosphate, as P₂O₇⁴⁻", "note": "In [Fe(HP₂O₇)(OH)(H₂O)₃]⁻.", "B3LYP-D4": 1.947}]}]}